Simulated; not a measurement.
{"formula": "EuAuAs", "space_group": "P6_3/mmc", "property": "magnetic ordering temperature, exchange couplings and magnons", "method": {"name": "r²SCAN+U (U = 5.4 eV on Eu) linear response, with a classical Monte Carlo", "program": "The DFT code and UppASD 6.0.2"}, "notes": ["These values belong to the calculated collinear order, which may well not be the real one, and another order would have others.", "The spins are turned slightly, with all the electrons free to relax, and the energy is mapped on E = −Σ J e·e over pairs of unit vectors, so a positive J favours parallel spins.", "The model leaves out anisotropy, which can hold a collinear order against a small gain.", "The Curie–Weiss temperature is much rougher than an ordering temperature, and can have the wrong sign where couplings compete.", "A coupling's neighbours are the number of such pairs that an atom of its first site has, on average.", "The values leave out spin–orbit coupling.", "The remaining notes are on the crystal's structure and ground state.", "r²SCAN puts Eu's filled 4f levels too high, which narrows the gap of a compound of divalent Eu or closes it, and its volume can be 5% too small.", "r²SCAN can choose the wrong magnetic order in a metal."], "caution": "Some of these results are doubtful; see the notes after them.", "structure": {"cell": {"a": 4.46, "c": 8.241}, "sites": [["Eu", "2a", 0, 0, 0], ["Au", "2c", "1/3", "2/3", 0.25], ["As", "2d", "1/3", "2/3", 0.75]], "relaxed_in": "r²SCAN", "starting_structure": "a calculated one from the Materials Project"}, "values": {"curie_temperature_K": null, "mean_field_temperature_K": null, "curie_weiss_temperature_K": -4.4, "model_keeps_the_order": false, "magnon_bandwidth_meV": null, "mean_spins_with_what_they_induce_μB": {"Eu": 6.99}, "chief_couplings": [{"pair": "Eu–Eu", "distance_Å": 4.12, "neighbours": 2, "J_meV": 0.1}, {"pair": "Eu–Eu", "distance_Å": 4.46, "neighbours": 6, "J_meV": 0.19}, {"pair": "Eu–Eu", "distance_Å": 6.07, "neighbours": 12, "J_meV": -0.13}, {"pair": "Eu–Eu", "distance_Å": 7.72, "neighbours": 6, "J_meV": -0.21}, {"pair": "Eu–Eu", "distance_Å": 8.75, "neighbours": 12, "J_meV": 0.07}, {"pair": "Eu–Eu", "distance_Å": 11.3, "neighbours": 6, "J_meV": -0.03}, {"pair": "Eu–Eu", "distance_Å": 11.3, "neighbours": 6, "J_meV": 0.0}]}, "measured": ["The measured magnetic order is antiferromagnetic, down to 1.7 K, by magnetic susceptibility and heat capacity, on a single crystal (Malick et al., arXiv:2208.10405, 2022).", "The measured Néel temperature is 6 K, by magnetic susceptibility and heat capacity, on a single crystal (Malick et al., arXiv:2208.10405, 2022).", "The measured Weiss temperature is 3.3 K, along c, from a Curie–Weiss fit, on a single crystal (Zhang et al., arXiv:2606.29813, 2026).", "The measured Weiss temperature is 5.3 K, in the basal plane, from a Curie–Weiss fit, on a single crystal (Zhang et al., arXiv:2606.29813, 2026).", "A real order can be non-collinear, or repeat over a longer distance than any of the few arrangements that are calculated.", "A measured Weiss temperature is the intercept of a fit, and depends on the range that is fitted and on the crystal field as well as on the exchange."], "ground_state": {"method": "r²SCAN", "program": "dft", "energy_above_hull_meV_per_atom": 0, "magnetic_order": "ferromagnetic"}, "notes_on_the_results": {"notes": ["Europium's couplings are weak, so they can be sensitive to the PAW data, to the U, and to the orbitals on which that acts, which here are orthogonalised pseudo-atomic ones.", "In this calculation it is a metal.", "All of one atom's couplings add up to: Eu −1.13 meV. The model fades them out between 12 and 24 Å, and each sum is of the faded ones, though the chief couplings are given whole. Couplings that aren't listed change these sums markedly.", "Cooled in UppASD, the model ends in another collinear order, 1.3 meV per spin below this order. In that state the Eu–Eu pairs at 6.07 Å that are parallel in this order have a mean cosine of −0.33, and the Eu–Eu pairs at 7.72 Å that are parallel in this order have a mean cosine of −0.33.", "In a classical Monte Carlo (UppASD) the cooled state orders at 3.3 K, against 5.3 K in mean field. Since that state isn't the collinear order that was calculated, neither of its temperatures is given as a value. Couplings from small turns may not hold so far from the calculated order, so they suggest only that turning some spins would lower it.", "The response is on a k-mesh of 726 points, with a smearing of 0.1 eV.", "A metal's distant couplings converge slowly. In our test on 142 metals of up to 16 atoms, by the force theorem, a k-mesh 1.5 times as fine, with the couplings faded out by 36 Å, changed the mean-field temperature by a median 1%. It changed those stiffnesses and magnon speeds that we would give as values by a median 3%, and one in ten by over 14%, and it reversed the order's stability against small turns in 9 of the metals."]}, "run_times": {"this_property": ["r²SCAN+U single point (6 atoms, 144 k-points, spin-polarised, light settings): 13 s on 4 vCPUs (AMD EPYC).", "r²SCAN+U single point with exchange couplings (6 atoms, 726 k-points, spin-polarised): 4.5 min on 16 vCPUs (Intel Xeon).", "UppASD, classical Heisenberg Monte Carlo temperature scan with the model's ground state (2 spins and 850 couplings per cell, supercells of some thousands of spins): 5.2 min on 2 vCPUs (AMD EPYC).", "Together these used 83 vCPU-minutes."]}}